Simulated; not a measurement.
{"formula": "Na2Sn(BO3)2", "space_group": "R-3", "property": "Bader charges", "method": {"name": "r²SCAN, with Bader's analysis of the density", "program": "our DFT code", "known_error": "In our tests on over 100 crystals, our DFT code's and VASP's mean charges of an element differed by 0.01 e in the median, and by about 0.3 e at most, in perchlorates, where our DFT code's match a calculation with all the electrons."}, "notes": ["A Bader charge is not an oxidation state: in a salt it's usually smaller, and in an alloy it also counts how the atoms share the space.", "Our own script averages the atoms' charges, and gives any maximum of the density on a bond between two like atoms of a non-metal or metalloid to those atoms.", "The values leave out spin–orbit coupling.", "The remaining notes are on the crystal's structure and ground state.", "The gap in r²SCAN is typically 20 to 30% too narrow, by our tests."], "values": {"mean_charges_e": {"Na": 0.88, "Sn": 2.66, "B": 2.42, "O": -1.54}, "mean_basin_volumes_Å3": {"Na": 8.1, "Sn": 9.7, "B": 1.6, "O": 14.9}}, "structure": {"cell": {"a": 4.972, "c": 16.571}, "sites": [["Na", "6c", 0, 0, 0.1933], ["Sn", "3a", 0, 0, 0], ["B", "6c", 0, 0, 0.4056], ["O", "18f", 0.0313, 0.4239, 0.2581]], "relaxed_in": "r²SCAN", "starting_structure": "a calculated one, made by putting other elements into a structure from the Materials Project or the Crystallography Open Database and relaxing it with the learned potential PET-OMat"}, "ground_state": {"method": "r²SCAN", "program": "our DFT code", "energy_above_hull_meV_per_atom": 0, "magnetic_order": "none"}, "run_times": {"this_property": ["Our DFT code, r²SCAN single point with Bader charges (11 atoms, 400 k-points): 7 s on 4 vCPUs (AMD EPYC)."]}}